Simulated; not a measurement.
{"formula": "HfW2", "space_group": "Fd-3m", "property": "plasma frequency and Fermi velocity", "method": {"name": "r²SCAN", "program": "The DFT code and BoltzTraP2 26.3.1", "known_error": "In our tests on 28 metals, its plasma frequencies missed the measured ones by 13% in the median and were mostly too high, most of all in the magnets Fe and FeSn, at 1.7 and 2.6 times the measured."}, "notes": ["BoltzTraP2 interpolated the bands from 165 irreducible k-points. The sums over the Fermi surface are at 300 K, without spin–orbit coupling. The plasma frequency is Drude's, unscreened. All electrons are taken to have one mean free path λ, which isn't calculated. Correlations that make electrons heavier are left out."], "caution": "The crystal's structure or ground state is in some doubt; see the notes after the results.", "values": {"plasma_frequency_eV": 4.62, "rms_fermi_velocity_1e5_m_per_s": 6.43, "resistivity_times_mean_free_path_1e-16_ohm_m2": 16.2}, "structure": {"origin_choice": 2, "cell": {"a": 7.587}, "sites": [["Hf", "8a", 0.125, 0.125, 0.125], ["W", "16d", 0.5, 0.5, 0.5]], "relaxed_in": "r²SCAN", "starting_structure": "a measured one from the Crystallography Open Database"}, "ground_state": {"method": "r²SCAN", "program": "dft", "energy_above_hull_meV_per_atom": 0, "magnetic_order": "none"}, "notes_on_the_results": {"notes": ["The remaining notes are on the crystal's structure and ground state.", "Only estimates put some other structures of this formula higher, so one may still be lower. They rest partly on a stored DFT result in the DFT code's r²SCAN, and partly on a structure that a learned potential relaxed, and DFT didn't."]}, "run_times": {"this_property": ["r²SCAN single point with band energies, 5 runs (6 atoms, 432 k-points): from 4 s (bands at 35 k-points) to 13 s (bands at 320 k-points) on 4 vCPUs (AMD EPYC), summing to 43 s.", "BoltzTraP2, band interpolation and Boltzmann transport, 3 runs (6 atoms, 6 bands): from 15 s (35 irreducible k-points) to 16 s (165 irreducible k-points) on 4 vCPUs (AMD EPYC), summing to 47 s.", "Together these used 6.0 vCPU-minutes."]}}